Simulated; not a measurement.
{"material": "amorphous SiO₂/largely crystalline HfO₂ with an oxide layer of 75% Ca and 25% La", "family": "dipole layers between amorphous silica and largely crystalline hafnia", "design": {"dopant": "La", "codopant": "Ca", "share": 75}, "added_cations_1e14_per_cm2": {"Ca": 5.44, "La": 1.81}, "method": "Learned potentials made this structure. NEP89 quenched the two films, and PET-MAD relaxed them, and then, with every mass set to 25 u, melted the middle of the stack at 5000 K, held it at 3200 K for 4.5 ps, cooled it to 1400 K in 9 ps and then to 100 K, and relaxed it. r²SCAN at 500 eV (PAW, Γ point, dipole correction) then relaxed it for up to 12 steps, towards 0.12 eV/Å. Atoms tagged 0 stayed where the potentials put them, and those tagged 2 moved as one body. The undoped stacks' and crystalline oxides' values were calculated beforehand in the DFT code, with the same PAW files. A threshold shift is the vacuum step of a blank, which is the same stack with a layer of HfO₂, less this stack's.", "check_against_measurements": "This method missed its check: for six elements, differences between mean shifts were 0.32 V off, where 0.25 was allowed and predicting no change gives 0.44. That supports a large change's direction, and not its size. The other quantities are unchecked. No measured shift was compared for Ca.", "limits": "There is no silicon channel, gate metal or fixed charge, and the layer was put at the interface by hand. The potentials have no explicit long-range electrostatics. PET-MAD's energies favour large dipoles more than r²SCAN's do, so it probably exaggerates differences between layers. The slab's free faces can set its gap. The melt's height is fixed by an assumed volume for each oxide, which the added thickness mostly repeats.", "note": "This is one small glass. Its step scatters from glass to glass by 0.6 to 1.2 V, depending on the layer, so only the mean of many is a prediction. A state's shares are as the DFT code divides it among the atoms, and another division would give other shares.", "zero_of_the_shifts": "The blank only adds HfO₂ to HfO₂, which should shift nothing, yet its vacuum step lies 0.26 ± 0.05 V from that of the stack with no layer, for an unknown cause. So the zero of these shifts is unsure by about that much, and those from the blank were mostly more negative than the measured ones.", "threshold_shift_of_all_cells_V": {"mean": -0.811, "standard_error": 0.077, "cells": 128, "mean_from_the_stack_with_no_layer": -0.547}, "r2SCAN": {"vacuum_step_hafnia_less_silica_eV": 0.383, "slab_gap_eV": 3.421, "highest_filled_state_shares": {"O": 0.9, "Si": 0.0, "Hf": 0.03, "Ca": 0.0, "La": 0.06}, "lowest_empty_state_shares": {"O": 0.64, "Si": 0.33, "Hf": 0.0, "Ca": 0.02, "La": 0.01}, "threshold_shift_V": -1.942, "largest_force_left_eV_per_angstrom": 0.531, "dopants": {"Ca": {"effective_coordination_number": 4.92, "oxygen_bond_angstrom": 2.336, "share_of_its_oxygens_on_Si": 0.83, "share_of_its_oxygens_on_Hf": 0.39}, "La": {"effective_coordination_number": 4.0, "oxygen_bond_angstrom": 2.33, "share_of_its_oxygens_on_Si": 0.5, "share_of_its_oxygens_on_Hf": 0.5}}, "Si_O_Si_bridges": 38, "oxygens_on_one_Si": 20, "O_O_bonds": 0}, "structure_from_the_learned_potentials": {"cell_angstrom": [10.5, 10.5, 29.0], "elements": "O O Si O O O O Si Si O O Si O O O Si O O Si Si Si O O Si O O O Si O O Si Si O O O O O Si Si O O O Si Si O O Si O O Si O O O O O O O O O Si O Si Si O O O O Si Si O O Si O Hf O Hf O Hf Hf O O Hf Hf O O O O Hf O O O O O O O Hf O Hf O Hf O Hf O O Hf O O Hf O O O Hf O Hf O O O O O Hf O O O Hf O O O O Hf Hf O Hf Hf Hf O O O Hf O O O O O Hf O Ca Ca O O O Ca O Ca O O La Ca Ca O O La", "tags": "01110100010100111001001000001100110001001010111011101010000110101111011111221112112122221122211211111212211122222222111112111212122112122221122211111111111111111", "positions_angstrom": [[2.293, 9.936, 7.254], [7.931, 0.714, 9.901], [5.796, 9.042, 11.434], [2.608, 5.46, 10.908], [10.026, 10.475, 7.459], [8.423, 5.846, 14.905], [7.614, 9.796, 6.15], [3.198, 8.731, 6.66], [0.568, 2.601, 8.727], [10.024, 9.028, 11.743], [9.346, 1.275, 5.362], [1.012, 9.362, 11.225], [1.461, 1.271, 8.735], [9.196, 4.045, 5.494], [3.868, 2.339, 13.893], [6.533, 6.594, 9.811], [4.888, 8.919, 12.709], [6.15, 9.936, 8.306], [1.002, 10.329, 8.153], [5.85, 3.843, 11.246], [3.392, 6.002, 7.536], [3.493, 7.612, 7.812], [0.336, 6.023, 12.414], [0.441, 7.893, 5.859], [5.853, 1.203, 6.344], [0.282, 7.858, 7.501], [1.754, 5.787, 7.602], [6.083, 5.442, 6.801], [8.069, 6.92, 10.106], [5.456, 0.039, 10.695], [0.398, 6.431, 8.311], [9.341, 2.633, 6.283], [6.051, 5.351, 10.747], [4.302, 3.431, 10.693], [2.081, 8.043, 5.587], [0.166, 2.857, 7.185], [4.703, 9.292, 6.178], [3.122, 4.277, 9.895], [6.062, 10.117, 6.689], [10.09, 9.16, 5.278], [5.891, 3.127, 15.492], [6.029, 2.026, 8.805], [2.838, 4.889, 15.398], [9.2, 10.286, 6.054], [0.77, 9.51, 9.566], [1.692, 3.569, 9.481], [0.533, 1.387, 16.419], [9.614, 5.577, 7.716], [9.257, 1.685, 12.081], [4.983, 3.481, 14.216], [9.728, 2.626, 9.652], [6.267, 6.156, 8.244], [1.92, 7.967, 11.46], [4.55, 5.86, 6.334], [7.264, 7.461, 16.578], [10.116, 6.56, 5.347], [7.469, 5.895, 6.028], [5.995, 3.833, 6.805], [8.076, 2.392, 7.262], [6.332, 0.58, 9.482], [1.762, 0.005, 12.059], [9.087, 5.544, 6.139], [8.574, 2.076, 10.702], [3.85, 4.76, 8.505], [7.385, 9.097, 11.729], [1.675, 4.392, 14.364], [5.6, 7.867, 10.266], [1.321, 6.426, 11.261], [6.465, 2.39, 7.287], [7.225, 3.021, 10.848], [0.437, 6.578, 9.867], [8.497, 7.366, 15.513], [6.445, 4.582, 20.103], [8.129, 0.566, 19.583], [4.647, 0.482, 21.712], [8.139, 1.744, 23.291], [8.551, 8.384, 14.296], [1.111, 5.845, 19.611], [2.924, 3.282, 18.37], [6.385, 2.895, 23.72], [2.727, 6.942, 19.098], [6.228, 8.813, 17.803], [9.885, 4.33, 22.189], [7.979, 2.05, 18.146], [4.646, 5.732, 21.707], [9.892, 0.453, 23.666], [1.136, 0.487, 21.708], [4.641, 6.991, 23.289], [4.676, 2.001, 18.066], [8.123, 9.521, 18.256], [9.895, 8.145, 23.718], [8.142, 8.46, 21.905], [4.644, 8.459, 21.9], [2.912, 9.842, 20.187], [10.13, 0.109, 16.834], [4.64, 1.744, 23.292], [8.004, 4.643, 18.038], [4.64, 6.086, 19.422], [4.305, 9.731, 18.04], [6.337, 3.16, 18.613], [2.821, 1.828, 19.821], [1.137, 1.744, 23.29], [1.44, 9.186, 18.152], [1.136, 3.211, 21.899], [1.138, 6.995, 23.285], [6.225, 10.098, 16.312], [2.423, 6.32, 16.089], [9.659, 3.276, 18.398], [6.396, 0.454, 23.663], [4.639, 3.206, 21.897], [2.889, 5.702, 23.651], [9.892, 9.582, 22.192], [8.135, 5.737, 21.708], [2.888, 4.325, 22.186], [8.137, 3.21, 21.901], [1.131, 5.735, 21.705], [6.335, 1.806, 20.028], [4.788, 4.571, 18.145], [4.797, 7.212, 17.564], [9.983, 8.838, 17.904], [2.914, 4.599, 20.029], [2.889, 8.142, 23.717], [10.059, 1.763, 19.586], [4.55, 0.555, 19.636], [6.491, 7.092, 19.423], [6.39, 5.702, 23.664], [9.973, 9.798, 19.976], [6.389, 8.144, 23.722], [3.003, 8.138, 17.222], [6.395, 9.577, 22.194], [8.147, 0.486, 21.71], [1.296, 0.415, 19.525], [8.116, 5.963, 19.614], [6.388, 4.329, 22.191], [1.656, 1.537, 17.656], [9.887, 2.896, 23.718], [2.889, 0.453, 23.659], [8.141, 6.992, 23.293], [2.888, 2.894, 23.716], [3.162, 9.221, 15.601], [6.292, 9.828, 19.915], [1.142, 8.462, 21.895], [9.886, 5.703, 23.661], [2.892, 9.578, 22.192], [9.779, 4.583, 20.088], [8.778, 6.994, 12.46], [6.224, 5.451, 16.15], [9.899, 7.464, 16.407], [1.014, 4.409, 18.208], [10.198, 2.824, 16.484], [10.479, 5.17, 15.641], [4.308, 4.984, 14.623], [8.786, 8.993, 9.86], [9.908, 7.008, 19.149], [1.184, 1.243, 14.945], [1.657, 2.341, 13.117], [2.937, 8.847, 13.43], [8.645, 10.244, 13.186], [2.987, 3.635, 16.414], [5.821, 3.789, 12.852], [4.457, 0.769, 15.944]]}, "structure_after_r2SCAN": {"cell_angstrom": [10.5, 10.5, 29.0], "elements": "O O Si O O O O Si Si O O Si O O O Si O O Si Si Si O O Si O O O Si O O Si Si O O O O O Si Si O O O Si Si O O Si O O Si O O O O O O O O O Si O Si Si O O O O Si Si O O Si O Hf O Hf O Hf Hf O O Hf Hf O O O O Hf O O O O O O O Hf O Hf O Hf O Hf O O Hf O O Hf O O O Hf O Hf O O O O O Hf O O O Hf O O O O Hf Hf O Hf Hf Hf O O O Hf O O O O O Hf O Ca Ca O O O Ca O Ca O O La Ca Ca O O La", "tags": "01110100010100111001001000001100110001001010111011101010000110101111011111221112112122221122211211111212211122222222111112111212122112122221122211111111111111111", "positions_angstrom": [[2.293, 9.936, 7.254], [7.966, 0.734, 9.804], [5.917, 9.111, 11.477], [2.57, 5.33, 10.961], [10.026, 10.475, 7.459], [8.156, 5.678, 14.23], [7.614, 9.796, 6.15], [3.198, 8.731, 6.66], [0.568, 2.601, 8.727], [10.16, 8.963, 11.733], [9.346, 1.275, 5.362], [1.139, 9.176, 11.149], [1.461, 1.271, 8.735], [9.196, 4.045, 5.494], [4.008, 1.993, 13.532], [6.56, 6.637, 9.793], [5.02, 8.966, 12.772], [6.15, 9.936, 8.306], [1.002, 10.329, 8.153], [5.968, 3.821, 11.206], [3.392, 6.002, 7.536], [3.493, 7.612, 7.812], [0.21, 5.97, 12.43], [0.441, 7.893, 5.859], [5.853, 1.203, 6.344], [0.282, 7.858, 7.501], [1.754, 5.787, 7.602], [6.083, 5.442, 6.801], [8.092, 7.044, 9.939], [5.506, 0.064, 10.709], [0.398, 6.431, 8.311], [9.341, 2.633, 6.283], [6.201, 5.359, 10.772], [4.406, 3.457, 10.651], [2.081, 8.043, 5.587], [0.166, 2.857, 7.185], [4.703, 9.292, 6.178], [3.161, 4.232, 9.9], [6.062, 10.117, 6.689], [10.09, 9.16, 5.278], [5.824, 2.894, 15.389], [6.029, 2.026, 8.805], [2.684, 4.522, 14.772], [9.2, 10.286, 6.054], [0.807, 9.437, 9.513], [1.742, 3.516, 9.473], [0.2, 0.97, 15.746], [9.614, 5.577, 7.716], [9.394, 1.562, 11.956], [5.008, 3.154, 14.02], [9.748, 2.669, 9.626], [6.267, 6.156, 8.244], [1.912, 7.71, 11.277], [4.55, 5.86, 6.334], [7.287, 7.032, 16.352], [10.116, 6.56, 5.347], [7.469, 5.895, 6.028], [5.995, 3.833, 6.805], [8.076, 2.392, 7.262], [6.354, 0.584, 9.471], [2.128, -0.295, 11.82], [9.087, 5.544, 6.139], [8.63, 2.037, 10.658], [3.85, 4.76, 8.505], [7.507, 9.177, 11.672], [1.747, 4.071, 13.509], [5.618, 7.859, 10.372], [1.211, 6.224, 11.242], [6.465, 2.39, 7.287], [7.34, 3.036, 10.76], [0.342, 6.361, 9.865], [8.34, 7.05, 15.092], [6.09, 4.123, 19.34], [7.832, 0.293, 18.893], [4.304, 0.061, 21.007], [7.796, 1.323, 22.586], [8.294, 8.264, 14.075], [0.749, 5.412, 18.918], [2.574, 2.861, 17.677], [6.042, 2.474, 23.015], [2.392, 6.511, 18.41], [5.95, 8.385, 17.38], [9.542, 3.909, 21.484], [7.681, 1.681, 17.373], [4.304, 5.311, 21.002], [9.549, 0.033, 22.96], [0.793, 0.067, 21.003], [4.298, 6.571, 22.583], [4.272, 1.542, 17.307], [7.837, 9.211, 17.692], [9.552, 7.724, 23.013], [7.8, 8.039, 21.2], [4.301, 8.038, 21.195], [2.573, 9.439, 19.482], [9.759, -0.316, 16.068], [4.297, 1.323, 22.586], [7.664, 4.284, 17.302], [4.298, 5.599, 18.801], [3.99, 9.274, 17.399], [5.968, 2.733, 17.682], [2.49, 1.441, 19.15], [0.794, 1.324, 22.585], [1.091, 8.812, 17.481], [0.793, 2.791, 21.193], [0.795, 6.574, 22.58], [6.013, 9.536, 15.774], [2.19, 5.972, 15.338], [9.312, 2.931, 17.605], [6.053, 0.033, 22.958], [4.296, 2.785, 21.191], [2.546, 5.281, 22.945], [9.549, 9.161, 21.487], [7.792, 5.317, 21.003], [2.545, 3.904, 21.481], [7.794, 2.79, 21.195], [0.788, 5.314, 21.0], [5.996, 1.382, 19.17], [4.372, 4.158, 17.453], [4.544, 6.791, 16.913], [9.65, 8.43, 17.316], [2.571, 4.189, 19.348], [2.546, 7.721, 23.011], [9.708, 1.399, 18.829], [4.209, 0.178, 18.94], [6.126, 6.666, 18.866], [6.047, 5.282, 22.959], [9.699, 9.407, 19.303], [6.046, 7.723, 23.017], [2.711, 7.749, 16.681], [6.052, 9.157, 21.489], [7.804, 0.066, 21.004], [0.963, 0.027, 18.855], [7.766, 5.537, 18.92], [6.045, 3.908, 21.486], [1.315, 1.109, 16.962], [9.544, 2.475, 23.013], [2.546, 0.032, 22.954], [7.798, 6.571, 22.587], [2.545, 2.473, 23.011], [2.849, 8.767, 15.0], [5.917, 9.394, 19.266], [0.798, 8.041, 21.189], [9.543, 5.283, 22.955], [2.549, 9.157, 21.486], [9.428, 4.174, 19.366], [8.62, 7.052, 12.225], [6.042, 5.263, 15.738], [9.843, 7.012, 15.795], [0.708, 3.987, 17.529], [9.904, 2.418, 15.734], [10.398, 5.048, 14.479], [4.261, 4.654, 14.257], [8.873, 9.114, 9.875], [9.56, 6.616, 18.508], [0.765, 0.75, 14.241], [1.739, 1.902, 12.638], [3.28, 7.791, 13.117], [9.042, 10.209, 13.445], [2.602, 3.224, 15.71], [5.99, 3.585, 12.787], [4.283, 0.114, 15.227]]}, "run_times": ["melt and quench of 2 cells with the learned potential PET-MAD, 64 runs (161 atoms): 1,942 to 5,912 s each on 4 vCPUs (AMD EPYC, Intel Xeon).", "r²SCAN relaxation, 128 runs (161 atoms): 113 to 760 s each on 16 vCPUs (AMD EPYC, Intel Xeon).", "HSE06 single point, 4 runs (161 atoms): 579 to 783 s each on 16 vCPUs (AMD EPYC, Intel Xeon)."]}